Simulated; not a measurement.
{"formula": "WCrAsO", "space_group": "P4/nmm", "property": "magnetic ground state among collinear orders", "method": {"name": "r²SCAN", "program": "dft", "known_error": "On metals of V to Ni other than oxides and halides in our tests, it told rightly whether a magnet has a net moment or is an antiferromagnet in 82 of 96, made strong magnets' net moments 14% too large on average, and gave moments to 13 of 22 that have no magnetic order. Its competing phases and elements may have used any of our builds. Put on one zero, their energies agreed within 0.13 meV per atom in nine of ten, but about one magnetic run in fifty ended in another state."}, "notes": ["The moments are spins alone, and a site's is that within a sphere whose radius is about 0.4 of its atom's shortest bond.", "The values with spin–orbit coupling rest on a further run, with no atom moved and the spins started along c. All the others leave it out.", "Plain r²SCAN's moments in the antiferromagnetic metals that we tested were about right where the measured ones are large, but 1 to 2 μB too high where those are about 2 μB or less. Plain r²SCAN also gives moments, small or large, to many metals that have no magnetic order."], "caution": "Some of these results are doubtful; see the notes after them.", "values": {"magnetic_order": "antiferromagnetic", "kind_of_order_is_decided_in_this_method": true, "net_moment_μB_per_formula_unit": 0.0, "site_moments_μB": {"Cr": [2.66, -2.66], "As": [0.04, -0.04]}, "with_spin_orbit": {"sizes_of_spin_moments_μB": {"Cr": 2.66}}, "without_it_on_the_same_k_points": {"sizes_of_spin_moments_μB": {"Cr": 2.66}}, "list_of_orders": [{"order": "the ground state's order (spins opposed in all of the Cr–Cr pairs at 2.90 Å, none at 3.83 Å and none at 8.96 Å)", "energy_meV_per_magnetic_atom": -72}, {"order": "spins opposed in all of the Cr–Cr pairs at 2.90 Å, none at 3.83 Å and all at 8.96 Å", "energy_meV_per_magnetic_atom": -71}, {"order": "spins opposed in 3/4 of the Cr–Cr pairs at 2.90 Å, half at 3.83 Å and 3/4 at 8.96 Å", "energy_meV_per_magnetic_atom": -12.9}, {"order": "parallel spins", "energy_meV_per_magnetic_atom": 0}, {"order": "spins opposed in half of the Cr–Cr pairs at 2.90 Å, all at 3.83 Å and half at 8.96 Å", "energy_meV_per_magnetic_atom": 78}]}, "structure": {"origin_choice": 2, "cell": {"a": 3.827, "c": 9.505}, "sites": [["W", "2a", 0.75, 0.25, 0], ["Cr", "2c", 0.25, 0.25, 0.5498], ["As", "2c", 0.25, 0.25, 0.8165], ["O", "2b", 0.75, 0.25, 0.5]], "relaxed_in": "r²SCAN", "starting_structure": "a calculated one from the Open Quantum Materials Database"}, "ground_state": {"method": "r²SCAN", "program": "dft", "energy_above_hull_meV_per_atom": 259}, "notes_on_the_results": {"notes": ["By their coarse meshes of k-points, the list's energies can be several meV off.", "The crystal's relaxation moved far from the starting structure.", "Spins are opposed in all of the Cr–Cr pairs at 2.87 Å and in none at 3.83 Å. The spins form (001) layers 0.9 to 8.6 Å apart, two up and two down. The pairs that O bridges at over 140° are Cr–O–Cr at 3.83 Å (152°), all parallel.", "This is the lowest state found from nine collinear starts. The list's distances and energies, per Cr, are from rougher runs with fewer k-points, on the structure relaxed from parallel spins. With the two compared states relaxed and with the full k-points, this state lies 75 meV per Cr below parallel spins. The list leaves out further states, from +1.5 up."]}}